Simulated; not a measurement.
{"formula": "BaZrGeO5", "space_group": "C2/c", "property": "lattice thermal conductivity", "of": {"temperature_K": 300}, "method": {"name": "the phonons' Boltzmann equation by relaxation times, with three-phonon and isotope scattering, and wave-like tunnelling between branches, on forces from r²SCAN", "program": "The DFT code and phono3py 4.13, with our own scripts for the force constants", "known_error": "In our tests near 300 K, some in PBEsol, crystals that were too anharmonic for this method or had imaginary modes came out at 0.3 to 4 times the measured value."}, "notes": ["The crystal is taken as perfectly ordered, and any mixing of its elements on one kind of site, as in a solid solution, would usually lower the conductivity, and greatly if their masses differ widely.", "Wavevectors q are in the reciprocal axes of the conventional cell.", "The remaining notes are on the crystal's structure and ground state.", "The gap in r²SCAN is typically 20 to 30% too narrow, by our tests."], "caution": "Some of these results are doubtful; see the notes after them.", "structure": {"cell": {"a": 7.156, "b": 9.597, "c": 7.636, "beta": 113.46}, "sites": [["Ba", "4e", 0, 0.332, 0.25], ["Zr", "4a", 0, 0, 0], ["Ge", "4e", 0, 0.687, 0.25], ["O", "4e", 0, 0.0661, 0.25], ["O", "8f", 0.0914, 0.207, 0.6117], ["O", "8f", 0.1903, 0.425, 0.9054]], "relaxed_in": "r²SCAN", "starting_structure": "a calculated one from the Alexandria database"}, "values": {"conductivity_W_per_m_K": null}, "ground_state": {"method": "r²SCAN", "program": "dft", "energy_above_hull_meV_per_atom": 13, "magnetic_order": "none"}, "notes_on_the_results": {"notes": ["The conductivity isn't settled, since the fitted force constants give imaginary phonons, among them one of 20i cm⁻¹ at q = (2/7, 0, −3/7) (in the Brillouin zone of C2/c), with 57% of its kinetic energy on Ba and 25% on O, so the crystal may be unstable at 0 K in this method, though the error from the fit or the k-points can be as large in a soft mode.", "With the imaginary modes simply left out, phono3py gives 2.2 W/(m K) at 300 K, as a mean over directions, with principal values from 1.7 to 2.8. That is by relaxation times and tunnelling, and without four-phonon scattering. It may be far off, and counts as no value. In our test in DFT, five real crystals with modes of up to 110i cm⁻¹ came out at 0.3 to 1.9 times their measured conductivities.", "Its harmonic spectrum, by frozen waves, leaves it unsettled whether any mode is imaginary. The lowest came out at 10i cm⁻¹ at q = (0, 1/3, 0)."]}, "run_times": {"this_property": ["Drawing of randomly displaced supercells: 2 s on 4 vCPUs (Intel Xeon).", "r²SCAN single point, 38 runs: from 13 s (48 atoms, 4 k-points) to 27 s (64 atoms, 4 k-points) on 4 vCPUs (AMD EPYC), summing to 13 min.", "r²SCAN single point, 52 runs: from 5 s (48 atoms, 2×2×2 k-mesh) to 17 s (80 atoms, 2×2×2 k-mesh) on 16 vCPUs, summing to 9.0 min.", "r²SCAN DFPT permittivity and Born charges with their ground state (16 atoms, 45 k-points, further k-points of its own for the field's response): 16 s on 16 vCPUs (AMD EPYC).", "phono3py, harmonic phonons, after a fit of force constants to given forces (16 atoms, 490 q-points): 82 s on 16 vCPUs (Intel Xeon).", "phono3py, phonon Boltzmann transport by relaxation times with three-phonon scattering, after a fit of force constants to given forces (16 atoms, 490 q-points): 6.9 min on 16 vCPUs (AMD EPYC).", "Together these used 5.5 vCPU-hours."]}}